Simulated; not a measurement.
{"formula": "Nb6RuZn", "space_group": "I4/mmm", "property": "optical response and colour of a metal", "method": {"name": "r²SCAN", "program": "dft", "known_error": "In our tests on 21 metals, its reflectance near 633 nm missed the measured one by 4 percentage points in the median, but by 19 to 28 in copper, TiN and AuAl₂, and in an earlier test by 38 in VN."}, "notes": ["The spectrum is that of independent particles, without local fields or spin–orbit coupling. The free electrons' damping isn't calculated, but taken as 0.1 eV. The transitions between bands are smeared by 0.1 eV, and their lifetimes, which would smooth peaks and dips, are left out.", "A reflectance is a flat surface's at normal incidence, and the colour is that of its mirror reflection in daylight. They and ε are means over polarisations. The film is free-standing and has that mean ε, and the sunlight is AM1.5G. The sphere is far smaller than the wavelength, and a value for a range is a mean over photon energy. The dip is the lowest clear local minimum from 390 to 750 nm, and its place is only rough.", "The lowest plasmon is taken as the first energy at which ε₁ rises through zero with an ε₂ under 2, or under 5 if that zero is sharp. The strongest peak of energy loss can lie far higher. Over 8 eV ε₁ often grazes zero, so the plasmon can be many eV wide, and another zero could have counted. Its energy hasn't been tested against measurement."], "values": {"unscreened_plasma_energy_of_free_electrons_eV": 4.38, "least_unscreened_plasma_energy_over_polarisations_eV": 3.07, "polarisation_of_plasmon_and_onset": "across c", "lowest_plasmon_eV": 11.65, "interband_onset_eV": null, "reflectance_percent": {"450 nm": 57, "550 nm": 64, "633 nm": 64, "650 nm": 64}, "permittivity_at_633_nm": {"ε1": -5.6, "ε2": 30}, "dip_in_reflectance": {"wavelength_nm": 600, "reflectance_percent": 61}, "interband_ε2": {"0.5 eV": 106, "0.75 eV": 89, "1 eV": 63, "1.25 eV": 42, "1.5 eV": 39, "2 eV": 29, "3 eV": 19, "5 eV": 12}, "plasmonic_quality_−ε1/ε2_at_633_nm": 0.19, "colour_CIELAB": {"L*": 84, "a*": -4, "b*": 4, "C*": 6}, "sunlight_absorbed_by_an_opaque_piece_percent": 34, "daylight_through_a_10_nm_film_percent": 13, "width_of_hyperbolic_range_eV": 0.0, "absorption_of_a_small_sphere_in_water_um2_per_um3": {"400 to 700 nm": 11, "700 to 1350 nm": 3.3}, "mean_interband_ε2_from_800_to_2500_nm": 64}, "structure": {"cell": {"a": 4.649, "c": 12.587}, "sites": [["Nb", "4e", 0, 0, 0.2528], ["Nb", "8g", 0, 0.5, 0.1238], ["Ru", "2a", 0, 0, 0], ["Zn", "2b", 0, 0, 0.5]], "relaxed_in": "r²SCAN", "starting_structure": "a calculated one from the Alexandria database"}, "ground_state": {"method": "r²SCAN", "program": "dft", "energy_above_hull_meV_per_atom": 103, "magnetic_order": "none"}, "notes_on_the_results": {"notes": ["The free electrons' plasma energy is 4.38 eV (4.9 across c and 3.1 along c). The plasmon is given for light polarised across c, where the crystal conducts best. With the transitions between bands, the lowest plasmon lies at 11.65 eV, where that polarisation's ε₁ rises through zero and ε₂, with the free electrons' part, is 1.6.", "For light polarised across c, the ε₂ of the transitions between bands is already over 1 at 0.3 eV, the lowest energy that is looked at, so no onset is given. A clear window, in which it stays under 1 just above the plasmon, is looked for only where the plasmon lies under 5 eV.", "At 633 nm, depending on the polarisation, it reflects 62% across c and 66% along c, a contrast of 3 points by the unrounded values.", "The absorption of a small sphere of it in water has no strong, clear peak between 0.5 and 5 eV, but rises to 39 μm² per μm³ by 5 eV. The sphere's plasmon needs ε₁ near −3.5 and a small ε₂.", "From 1.40 eV to 1.59 eV, ε₁ is negative for one polarisation and positive for another, and that is the widest of several such stretches. But to count as hyperbolic it has to be larger in size than ε₂ in both, and no such range is 0.05 eV wide. Within that stretch it comes nearest at 1.48 eV, where ε is −5.5 + 37i across c and 4.6 + 42i along c."]}, "run_times": {"this_property": ["r²SCAN single point with independent-particle optics (8 atoms, 512 k-points, 130 bands, k·p interpolation between the k-points): 2.1 min on 4 vCPUs (Intel Xeon)."]}}